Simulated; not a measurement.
{"formula": "Ba3SnO", "space_group": "Pm-3m", "property": "Raman spectrum", "method": {"name": "harmonic modes at Γ, from force constants by displacements in r²SCAN+rVV10", "program": "The DFT code, with our own scripts for the modes and their symmetries", "known_error": "In our tests on 8 metals, half of 23 measured Raman lines were met within 2.1%, but three were 13 to 15% off."}, "notes": ["The k-points can move a metal's low modes far: in our tests a denser mesh raised one by half in one metal, and made a large imaginary one real in another.", "The values leave out spin–orbit coupling."], "caution": "Some of these results are doubtful; see the notes after them.", "structure": {"cell": {"a": 5.436}, "sites": [["Ba", "3c", 0, 0.5, 0.5], ["Sn", "1a", 0, 0, 0], ["O", "1b", 0.5, 0.5, 0.5]], "relaxed_in": "r²SCAN+rVV10", "starting_structure": "a measured one from the Crystallography Open Database"}, "values": {"lines_allowed_by_symmetry": 0, "strongest_line_cm-1": null, "strongest_line_percent_of_area": null, "strongest_line_efficiency_1e-9_per_cm_per_sr": 0, "total_efficiency_1e-9_per_cm_per_sr": 0, "lines": [], "optical_modes_by_where_symmetry_allows_them": {"infrared": "3T1u", "neither Raman nor infrared": "T2u"}}, "ground_state": {"method": "r²SCAN+rVV10", "program": "dft", "energy_above_hull_meV_per_atom": 0, "magnetic_order": "none"}, "notes_on_the_results": {"notes": ["There is no first-order Raman line. Weaker scattering by pairs of phonons isn't calculated.", "Its harmonic spectrum, by frozen waves, has a mode of 12i cm⁻¹ at R, so the crystal may distort at 0 K, and all of this is for the undistorted structure.", "The remaining notes are on the crystal's structure and ground state.", "The ground state's bands, in r²SCAN+rVV10, touch or overlap only slightly, and that functional can close a real gap."]}, "run_times": {"this_property": ["r²SCAN+rVV10 finite-difference Γ-point phonons with their ground state (5 atoms, 9×9×9 k-mesh): 27 s on 16 vCPUs (AMD EPYC)."]}}